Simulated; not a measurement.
{"material": "amorphous ZrSiO₄", "defect": "Hf in place of Zr", "method": "These results are calculated by density functional theory, in the hybrid HSE06 unless a key names another functional. The film is modelled by 6 periodic cells, with no surface, which were chosen from 8 for a low energy, a wide gap and few dangling bonds. First the learned potential PET-MAD-S 1.6 quenched them from the melt at about 70 K/ps, with springs to keep hot anions from pairing. r²SCAN then aged each by keeping whichever of over 100 local disturbances lowered it, and r²SCAN+rVV10 relaxed it to zero stress. Plain r²SCAN then relaxed its atoms once more. Each site is a random Zr atom of a cell. The film only relaxes about the defect, and isn't melted or annealed with it, so an impurity that was there during growth may be bonded otherwise. Our plane-wave PAW DFT code relaxed each charge at fixed volume and spin, first in r²SCAN (500 eV) from distorted starts and from the neighbouring charges' structures, and then in HSE06 (450 eV) from the best of those, at Γ. Spin–orbit coupling and zero-point motion are left out. Charged cells have Kumagai and Oba's correction, and vertical levels that of Gake et al., both in our own code, with the film's dielectric constants from perturbation theory in r²SCAN, at Γ in one to three of its cells.", "known_error": "In our tests, mostly on vacancies, H and main-group guests in oxides and nitrides, a site's thermodynamic level in HSE06 moved by 0.05 eV in VASP at the same structures (root mean square), by 0.2 in a cell four times as large, and by 0.2 with 60% more starts, which moved a mean of six sites by 0.1. Most hardly moved, and a few by 1 eV or more. Those starts moved HSE06's vertical levels by 0.4 eV, and formation energies in both HSE06 and r²SCAN by 0.2, apart from two sites in Si₃N₄. Where we compared them, HSE06's gaps of such cells lay from about 1.5 eV under measured ones (SiO₂ and AlN) to about 1 over (Nb₂O₅), so whether a level near an edge is in a real film's gap isn't settled.", "check_against_measurements": "In HSE06, eleven vertical levels in amorphous oxides were 0.9 eV from measured absorption, photoemission and detrapping energies (root mean square), which misses our bar of 0.6, though an absorption also has the attraction that these leave out. The error in a change was 1.2 eV, against 2.1 for predicting none. HSE06's thermodynamic levels in two silicate glasses failed against redox potentials in melts: under 80% of pairs were in order, and changes were worse than predicting none. A melt compensates each charge and these cells don't, and the errors follow the defect's charge, by about 1 eV for each unit.", "definitions": "A level is the Fermi level at which two relaxed charges are equal in energy, whatever barrier lies between them. A vertical level keeps the atoms of its first charge, and has no attraction between electron and hole. Each method's edges are its own highest filled and lowest empty levels of the same cell with nothing added. They can be tail states, and they and the film's own traps can lie on the miscoordinated atoms that a fast quench leaves. U is the level at which a charge gains an electron less that at which it loses one. It is given only at sites where every carrier is on or beside the defect, and the spin on the Hf changes in both steps with no bond between anions made or broken, so its mean needn't be the difference of the mean levels. A carrier counts as spread if under about half of it lies in a sphere of 15 atoms' volume. So small a cell can't hold a shallow, hydrogen-like state. A state with no unpaired electron is spin-restricted. Each method has its own state of each charge, which is the lowest that it found, except that one with a spread carrier has to be 0.7 eV lower to count, and one with a carrier trapped elsewhere 0.5 eV. Charges that weren't tried can be lower, as the film itself can trap further carriers. A bond is any contact within 0.45 Å of the covalent radii's sum that no third atom bridges at over 80°. Formation energies have the Fermi level at the method's own valence edge, and exchange atoms with hcp Hf and ω-Zr. They leave out what the glass itself gained, where undoing the defect shows a gain. If the Hf held all the change, its formal valence would be the charge plus 4. An atom's spin or share is that in its Voronoi cell.", "charges_tried": ["+1", "0", "−1"], "site": "1 of 6", "place_angstrom": [0.37, 10.51, 7.14], "bonds_of_the_Zr_that_was_there_in_r2scan": "O at 1.97, O at 2.00, O at 2.07, O at 2.13, O at 2.21, O at 2.39 Å", "the_host_cells_atoms_by_number_of_bonds_in_r2scan": {"O": {"2": 33, "3": 36, "4": 3}, "Si": {"4": 18}, "Zr": {"5": 2, "6": 8, "7": 8}}, "structure_before_relaxing_made_from_the_r2scan_host": {"lattice_angstrom": [[11.084, 0.265, -0.068], [0.266, 10.973, -0.042], [-0.077, -0.032, 11.637]], "positions_angstrom": {"O1": [9.82, 7.13, 3.69], "O2": [6.81, 10.39, -0.11], "O3": [0.65, 6.3, 7.88], "O4": [3.04, 5.74, 3.39], "O5": [5.1, 5.88, 1.93], "O6": [3.77, 9.4, 2.96], "O7": [9.84, 10.8, 1.28], "O8": [6.15, 8.23, 4.03], "O9": [10.54, 1.87, 10.4], "O10": [9.14, 4.56, 3.2], "O11": [3.61, 0.54, 6.44], "O12": [2.41, 5.33, 5.92], "O13": [9.44, 2.36, 5.81], "O14": [3.63, 9.75, 8.67], "O15": [0.62, 1.64, 1.38], "O16": [1.26, 1.11, 7.42], "O17": [5.19, 9.36, 6.3], "O18": [3.4, 1.99, 8.78], "O19": [8.19, 1.02, 10.53], "O20": [6.31, 7.93, 1.06], "O21": [9.7, 0.48, 8.25], "O22": [0.41, 2.14, 4.1], "O23": [9.75, 4.09, 0.67], "O24": [5.47, 8.5, 10.26], "O25": [9.22, 1.44, 3.34], "O26": [6.6, 11.03, 8.93], "O27": [5.15, 2.72, 3.49], "O28": [2.81, 7.47, 1.52], "O29": [5.91, 5.91, 10.99], "O30": [4.7, 3.52, 0.77], "O31": [2.58, 11.62, 3.25], "O32": [2.23, 10.15, 1.15], "O33": [3.21, 5.61, 11.14], "O34": [-0.2, 10.83, 5.17], "O35": [10.44, 7.26, 10.0], "O36": [5.66, 1.77, 10.92], "O37": [8.77, 8.61, 8.5], "O38": [7.02, 0.33, 2.56], "O39": [8.23, 7.01, 6.43], "O40": [6.8, 1.05, 5.56], "O41": [7.72, 5.67, 1.35], "O42": [0.64, 8.27, 0.5], "O43": [2.64, 7.86, 10.18], "O44": [11.5, 5.07, 9.98], "O45": [0.98, 8.96, 3.02], "O46": [5.12, 11.03, 4.19], "O47": [3.79, 7.74, 5.06], "O48": [10.28, 8.83, 6.35], "O49": [7.5, 3.05, 1.66], "O50": [4.28, 0.6, 1.42], "O51": [0.59, 4.91, 3.74], "O52": [8.47, 2.7, 8.61], "O53": [1.67, 10.47, 10.31], "O54": [1.19, 5.09, 0.95], "O55": [7.66, 9.38, 6.22], "O56": [7.71, 4.5, 6.45], "O57": [4.53, 4.56, 9.02], "O58": [5.95, 7.52, 7.99], "O59": [5.62, 3.04, 6.74], "O60": [8.12, 8.2, 10.94], "O61": [3.11, 2.89, 6.31], "O62": [2.38, 3.17, 2.58], "O63": [5.27, 5.6, 5.72], "O64": [3.52, 6.6, 7.83], "O65": [8.94, 9.84, 3.62], "O66": [9.41, 5.48, 8.22], "O67": [10.05, 5.34, 5.6], "O68": [1.21, 8.91, 8.28], "O69": [1.12, 7.1, 4.92], "O70": [1.86, 9.39, 5.95], "O71": [2.33, 3.05, 11.3], "O72": [10.15, 9.88, 10.37], "Si73": [9.38, 8.56, 10.0], "Si74": [1.81, 5.68, 4.46], "Si75": [3.42, 10.78, 2.12], "Si76": [9.24, 1.53, 9.41], "Si77": [8.89, 5.51, 6.68], "Si78": [2.78, 1.64, 7.34], "Si79": [8.79, 8.51, 6.91], "Si80": [10.12, 5.56, 3.99], "Si81": [6.32, 6.26, 0.89], "Si82": [6.64, 0.58, 10.47], "Si83": [10.74, 6.03, 8.91], "Si84": [1.71, 8.65, 1.64], "Si85": [10.19, 1.62, 4.61], "Si86": [8.52, 4.29, 1.71], "Si87": [2.29, 9.29, 9.44], "Si88": [1.38, 1.95, 2.82], "Si89": [8.92, 11.12, 2.53], "Si90": [6.65, 8.75, 11.36], "Zr91": [0.4, 3.31, -0.05], "Zr92": [5.95, 7.39, 5.97], "Zr93": [6.93, 10.21, 4.43], "Zr94": [1.34, 6.52, 11.27], "Zr95": [3.6, 9.84, 5.12], "Zr96": [5.77, 2.05, 1.76], "Zr97": [4.45, 6.58, 9.76], "Zr98": [10.69, 8.82, 4.27], "Zr99": [4.88, 1.88, 5.24], "Zr100": [4.35, 7.42, 3.09], "Zr101": [1.96, 7.36, 6.81], "Zr102": [3.2, 4.63, 1.51], "Zr103": [4.08, 3.05, 10.37], "Zr104": [11.0, 0.06, 11.61], "Zr105": [4.13, 4.61, 6.97], "Zr106": [7.69, 2.56, 6.78], "Zr107": [5.52, 9.49, 8.31], "Hf108": [0.37, 10.51, 7.14]}}, "gap_in_hse06_ev": 5.65, "gap_in_r2scan_ev": 4.43, "levels": [{"charges": "+1/0", "above_valence_edge_in_hse06_ev": 0.66, "below_conduction_edge_in_hse06_ev": 5.0, "above_valence_edge_in_r2scan_ev": 0.15, "notes_on_hse06": ["Here the spin changes on the atoms beside the Hf, and hardly on the Hf itself."]}, {"charges": "0/−1", "above_valence_edge_in_hse06_ev": 5.21, "below_conduction_edge_in_hse06_ev": 0.44, "above_valence_edge_in_r2scan_ev": 4.34, "notes_on_hse06": ["Here a carrier lies mainly on the film's atoms beyond the defect's first neighbours at charge −1, in a trap that the film has anyway or that the defect made."]}], "vertical_levels": [{"from_charge": "+1", "to_charge": "0", "above_valence_edge_in_hse06_ev": 2.62, "below_conduction_edge_in_hse06_ev": 3.03}], "states_in_hse06": [{"charge": "+1", "unpaired_electrons": 1, "carriers": "on or beside the defect", "lowest_of_the_charges_tried_at_fermi_levels": "below 0.66 eV", "formation_energy_in_r2scan_ev": -0.36, "correction_included_in_hse06_ev": 0.23, "bonds_of_the_added_Hf": "O at 1.95, O at 2.04, O at 2.08, O at 2.09, O at 2.14, O at 2.35 Å", "atoms_with_most_spin": [{"atom": "O21", "spin": 0.5, "from_the_added_atom_angstrom": 2.1, "bonds": "Si at 1.67, Hf at 2.14 Å"}, {"atom": "O72", "spin": 0.44, "from_the_added_atom_angstrom": 3.6, "bonds": "Si at 1.62, Zr at 2.19 Å"}], "other_minima": [{"uncorrected_energy_over_this_in_hse06_ev": -0.23, "unpaired_electrons": 1, "carriers": "some trapped elsewhere in the film"}, {"uncorrected_energy_over_this_in_hse06_ev": 0.76, "unpaired_electrons": 1}], "unpaired_electrons_tried_in_either_method": [1], "starts": {"HSE06": 3, "r²SCAN": 8}, "largest_force_ev_per_angstrom": 0.051, "relaxed_positions_of_atoms_that_moved_over_0.15_angstrom": {"O21": [9.8, 0.25, 8.51], "O52": [8.62, 2.5, 8.48], "O72": [10.13, 10.02, 10.24], "Zr104": [11.11, 0.16, 11.69]}}, {"charge": "0", "unpaired_electrons": 0, "lowest_of_the_charges_tried_at_fermi_levels": "above 0.66 eV and below 5.21 eV", "formation_energy_in_r2scan_ev": -0.21, "bonds_of_the_added_Hf": "O at 1.96, O at 1.99, O at 2.05, O at 2.11, O at 2.17, O at 2.36 Å", "unpaired_electrons_tried_in_either_method": [0], "starts": {"HSE06": 3, "r²SCAN": 8}, "largest_force_ev_per_angstrom": 0.018}, {"charge": "−1", "unpaired_electrons": 1, "carriers": "some trapped elsewhere in the film", "lowest_of_the_charges_tried_at_fermi_levels": "above 5.21 eV", "formation_energy_in_r2scan_ev": 4.14, "correction_included_in_hse06_ev": 0.07, "bonds_of_the_added_Hf": "O at 1.96, O at 1.98, O at 2.06, O at 2.12, O at 2.17, O at 2.36 Å", "atoms_with_most_spin": [{"atom": "Zr94", "spin": 0.63, "from_the_added_atom_angstrom": 5.8, "bonds": "O at 2.08, O at 2.12, O at 2.14, O at 2.22, O at 2.35, O at 2.41, O at 2.64 Å"}], "other_minima": [{"uncorrected_energy_over_this_in_hse06_ev": 0.05, "unpaired_electrons": 1}], "unpaired_electrons_tried_in_either_method": [1], "starts": {"HSE06": 2, "r²SCAN": 7}, "largest_force_ev_per_angstrom": 0.03, "relaxed_positions_of_atoms_that_moved_over_0.15_angstrom": {"O44": [11.36, 4.95, 9.96], "O54": [1.18, 4.94, 0.95], "O71": [2.27, 2.93, 11.18], "Zr97": [4.32, 6.52, 9.84]}}]}